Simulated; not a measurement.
{"material": "amorphous Al₈₂Y₁₈ oxide", "nominal_atomic_percent": {"Al": 32.8, "O": 60.0, "Y": 7.2}, "how_its_cells_were_made": "The learned potential PET-MAD-S 1.6 cooled 6 melts of about 100 atoms (starting temperature 3000 to 3600 K) at 66 to 79 K/ps, with its pressure corrected to DFT's, to 45% of their starting temperature, and then to 300 K in a few ps. VASP, in r²SCAN+rVV10 without spin, then relaxed each glass's atoms and volume at 0 K. Springs kept the hot anions from pairing. So fast a quench leaves more disorder than a real glass has, and the composition may really crystallise or unmix.", "cell": "Number 5 of 6. One cell's values scatter about the glass's.", "atoms_in_the_cell": {"Al": 33, "O": 60, "Y": 7}, "structure": {"method": "A learned potential's quench, last relaxed in r²SCAN+rVV10 by our DFT code.", "cubic_cell_side_angstrom": 10.363, "positions_angstrom": {"Al": [[1.77, 5.03, 10.21], [1.65, 7.28, 8.0], [8.86, 7.47, 3.52], [9.71, 4.63, 4.1], [3.41, 5.65, 2.27], [0.42, 2.94, 1.57], [2.82, 1.86, 0.63], [1.3, 7.66, 1.81], [5.8, 0.26, 3.62], [4.98, 0.19, 6.14], [5.87, 5.36, 7.78], [8.27, 1.9, 2.96], [5.21, 4.07, 9.87], [2.51, 9.01, 5.39], [9.51, 5.7, 1.08], [0.28, 3.36, 6.81], [3.85, 8.3, 2.83], [6.57, 9.46, 1.12], [1.91, 3.92, 4.24], [9.0, 5.72, 7.19], [9.9, 8.5, 6.38], [2.93, 1.11, 3.42], [7.56, 9.92, 8.02], [8.75, 0.97, 5.75], [2.8, 4.34, 7.58], [7.15, 7.19, 9.55], [3.72, 6.56, 5.75], [7.38, 3.92, 5.13], [4.34, 7.11, 0.06], [6.53, 2.58, 7.41], [2.14, 9.08, 10.01], [5.51, 2.07, 1.3], [9.41, 9.59, 10.21]], "O": [[6.11, 4.42, 3.99], [8.19, 8.73, 9.17], [2.55, 9.69, 3.63], [3.12, 7.74, 9.19], [1.73, 3.29, 0.32], [1.82, 2.91, 7.57], [0.67, 4.01, 2.96], [4.36, 2.46, 10.12], [1.78, 5.49, 8.5], [9.37, 1.8, 1.62], [5.0, 1.74, 7.07], [6.71, 3.67, 8.86], [5.84, 8.31, 10.32], [2.35, 7.44, 6.36], [4.17, 7.91, 4.63], [5.18, 6.57, 6.66], [10.11, 1.76, 6.47], [8.07, 6.45, 0.5], [0.59, 4.37, 5.39], [3.16, 4.83, 5.87], [8.73, 9.84, 6.74], [1.08, 8.93, 8.51], [8.56, 5.19, 5.52], [1.55, 1.45, 2.03], [2.37, 2.3, 4.61], [7.12, 7.46, 3.39], [4.78, 6.77, 2.0], [0.6, 9.08, 0.68], [9.68, 4.07, 0.57], [0.82, 9.52, 5.76], [10.36, 8.12, 2.94], [9.85, 0.73, 9.36], [4.34, 4.42, 8.32], [8.93, 0.66, 4.04], [9.48, 4.13, 7.89], [6.58, 1.57, 2.75], [6.01, 3.77, 1.11], [3.96, 1.61, 2.04], [6.38, 9.96, 5.1], [10.22, 7.01, 7.35], [4.5, 1.02, 4.5], [8.5, 3.4, 3.78], [5.34, 9.4, 2.47], [6.17, 4.12, 6.48], [5.91, 9.51, 7.5], [7.48, 2.22, 5.87], [7.29, 1.25, 8.37], [0.78, 6.29, 0.71], [3.36, 5.44, 0.51], [3.4, 4.32, 3.34], [8.35, 9.58, 1.33], [8.84, 7.79, 5.22], [6.12, 0.65, 0.38], [9.13, 5.81, 2.85], [5.65, 5.99, 9.64], [2.7, 0.43, 9.8], [2.96, 8.43, 1.18], [3.32, 10.07, 6.58], [7.48, 6.37, 7.9], [2.38, 6.87, 2.99]], "Y": [[0.07, 10.27, 2.66], [4.83, 0.47, 9.01], [6.66, 5.61, 2.27], [4.57, 3.24, 5.0], [6.59, 7.84, 5.51], [8.7, 2.62, 9.56], [1.29, 0.58, 7.59]]}}, "density": {"method": "The volume that VASP's r²SCAN+rVV10 gave after the learned potential's quench.", "known_error": "It was 4% from the measured density (root mean square) in 45 oxide glasses and dense films.", "g_per_cm3": 3.69}, "thermal_conductivity": {"method": "Calculated by the harmonic theory of Allen and Feldman, in r²SCAN+rVV10 without spin, by our plane-wave PAW DFT code. That relaxed the cell's atoms again at its volume, to 0.003 eV/Å, and found its force constants by perturbation theory, at 500 eV and Γ. They were interpolated to 4×4×4 wavevectors, with the long-ranged forces of the Born charges. A mode's diffusivity sums its couplings to the others by the heat flux, and we gave that sum's delta function a Gaussian's standard deviation of 1.4 meV, which is four spacings of the lower half of the modes. The modes have Bose–Einstein statistics, and the structure is frozen at every temperature. Anharmonicity, the long free paths of sound waves, any electrons' heat and a film's interfaces are left out.", "known_error": "It usually reads low, and it failed its check on films. For about 55 bulk oxide glasses at room temperature, it gave a median 0.8 of the measured value, and 0.65 to 1.1 for eight in ten. About a quarter of those were measured as diffusivities, which we multiplied by our own heat capacities. For 19 oxide and nitride films the median was 0.8 too, but that range was 0.5 to 1.6, and it predicted the changes between one laboratory's films no better than assuming none. In–Zn and In–Ga–Zn oxides read 0.45 to 0.75, and no oxide of Hf or Zr could be checked. Other temperatures are nearly unchecked, and the cold values can be much lower still, as Si₃N₄'s was at 100 K.", "at_300_k_w_per_m_k": 1.28, "along_x_y_and_z_at_300_k_w_per_m_k": [1.38, 1.23, 1.22], "by_temperature_w_per_m_k": {"100 K": 0.496, "150 K": 0.777, "200 K": 0.997, "250 K": 1.16, "300 K": 1.28, "400 K": 1.43, "500 K": 1.52, "600 K": 1.57}}, "dielectric_response": {"method": "Perturbation theory in r²SCAN+rVV10 by our DFT code, on a shifted 2×2×2 mesh, with the ions' part from the harmonic modes at Γ. One soft mode can dominate that part in a cell.", "known_error": "These weren't themselves checked against measurements. In 356 oxide cells both constants were a median 2% above those of a method in VASP, whose static constant erred by about 25% against measured oxides. That one was 1.6 to 1.8 times too high for five of nine films with much La or Zr, and only 0.4 to 0.6 of the four highest measured constants, those of Nb₂O₅, SrTa₂O₆, LaLuO₃ and a bismuth borate.", "electronic_dielectric_constant": 3.07, "static_dielectric_constant": 11.7, "mean_born_charges_e": {"Al": 2.76, "O": -1.95, "Y": 3.67}}, "run_times": ["r²SCAN+rVV10 relaxation, perturbation theory with a field and Allen–Feldman sums in our DFT code (100 atoms): 393 s on 16 vCPUs (AMD EPYC)."]}